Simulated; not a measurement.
{"material": "amorphous SiO₂/largely crystalline HfO₂ with an oxide layer of 75% Tl and 25% La", "family": "dipole layers between amorphous silica and largely crystalline hafnia", "design": {"dopant": "Tl", "codopant": "La", "share": 25}, "added_cations_1e14_per_cm2": {"La": 1.81, "Tl": 5.44}, "method": "Learned potentials made this structure. NEP89 quenched the two films, and PET-MAD relaxed them, and then, with every mass set to 25 u, melted the middle of the stack at 5000 K, held it at 3200 K for 4.5 ps, cooled it to 1400 K in 9 ps and then to 100 K, and relaxed it. r²SCAN at 500 eV (PAW, Γ point, dipole correction) then relaxed it for up to 12 steps, towards 0.12 eV/Å. Atoms tagged 0 stayed where the potentials put them, and those tagged 2 moved as one body. The undoped stacks' and crystalline oxides' values were calculated beforehand in the DFT code, with the same PAW files. A threshold shift is the vacuum step of a blank, which is the same stack with a layer of HfO₂, less this stack's.", "check_against_measurements": "This method missed its check: for six elements, differences between mean shifts were 0.32 V off, where 0.25 was allowed and predicting no change gives 0.44. That supports a large change's direction, and not its size. The other quantities are unchecked. No measured shift was compared for Tl.", "limits": "There is no silicon channel, gate metal or fixed charge, and the layer was put at the interface by hand. The potentials have no explicit long-range electrostatics. PET-MAD's energies favour large dipoles more than r²SCAN's do, so it probably exaggerates differences between layers. The slab's free faces can set its gap. The melt's height is fixed by an assumed volume for each oxide, which the added thickness mostly repeats.", "note": "This is one small glass. Its step scatters from glass to glass by 0.6 to 1.2 V, depending on the layer, so only the mean of many is a prediction. A state's shares are as the DFT code divides it among the atoms, and another division would give other shares.", "zero_of_the_shifts": "The blank only adds HfO₂ to HfO₂, which should shift nothing, yet its vacuum step lies 0.26 ± 0.05 V from that of the stack with no layer, for an unknown cause. So the zero of these shifts is unsure by about that much, and those from the blank were mostly more negative than the measured ones.", "threshold_shift_of_all_cells_V": {"mean": -1.09, "standard_error": 0.087, "cells": 125, "mean_from_the_stack_with_no_layer": -0.82}, "r2SCAN": {"vacuum_step_hafnia_less_silica_eV": -0.535, "slab_gap_eV": 3.661, "highest_filled_state_shares": {"O": 0.64, "Si": 0.02, "Hf": 0.01, "La": 0.01, "Tl": 0.32}, "lowest_empty_state_shares": {"O": 0.37, "Si": 0.01, "Hf": 0.04, "La": 0.03, "Tl": 0.54}, "threshold_shift_V": -0.012, "largest_force_left_eV_per_angstrom": 0.115, "dopants": {"La": {"effective_coordination_number": 4.53, "oxygen_bond_angstrom": 2.381, "share_of_its_oxygens_on_Si": 0.6, "share_of_its_oxygens_on_Hf": 0.4}, "Tl": {"effective_coordination_number": 3.64, "oxygen_bond_angstrom": 2.692, "share_of_its_oxygens_on_Si": 0.78, "share_of_its_oxygens_on_Hf": 0.35}}, "Si_O_Si_bridges": 43, "oxygens_on_one_Si": 10, "O_O_bonds": 0}, "structure_from_the_learned_potentials": {"cell_angstrom": [10.5, 10.5, 29.0], "elements": "O O Si Si O O O O O Si O O O Si Si Si O O Si O Si O O Si O Si O Si O O O O O O O Si Si O Si O Si Si Si O O O Si Si O Si O O O O Si O O Si O O O O O O Si O O O O O Si O Hf O O O O Hf Hf Hf O O O O O Hf O Hf O Hf O O O O Hf Hf O O Hf O O O Hf Hf Hf O O O O Hf O O Hf O O Hf Hf O O O O O O O O Hf O Hf O O O O Hf O O O Hf Hf O Hf O O Hf O La O Tl Tl Tl O Tl O O O Tl O La Tl", "tags": "01011100010100111110101100111011011000000010000101000001101110110101001122121222111121212111222212121112122211222112112212211112111212212221121211111111111111", "positions_angstrom": [[4.548, 9.423, 6.201], [9.822, 3.442, 9.28], [1.286, 8.733, 8.81], [0.206, 2.146, 9.737], [3.496, 2.112, 10.859], [5.263, 3.733, 10.083], [8.358, 1.677, 8.371], [8.595, 7.397, 7.664], [8.01, 4.345, 7.476], [4.889, 7.256, 9.863], [7.079, 8.586, 5.711], [9.858, 0.91, 10.352], [4.397, 6.359, 8.588], [4.321, 5.8, 7.091], [3.623, 5.813, 12.159], [2.444, 3.128, 11.643], [9.091, 8.875, 9.79], [5.032, 5.052, 12.43], [5.904, 3.883, 11.631], [0.946, 1.65, 8.353], [9.383, 7.414, 9.062], [2.76, 8.645, 8.122], [5.875, 1.271, 9.6], [2.274, 7.052, 14.886], [8.089, 6.135, 5.485], [7.242, 4.876, 6.132], [6.343, 6.621, 10.273], [4.581, 2.318, 9.641], [7.944, 7.054, 12.252], [6.336, 0.711, 5.229], [5.167, 8.82, 9.906], [0.795, 6.424, 14.813], [6.229, 2.314, 7.268], [2.175, 8.707, 14.742], [2.653, 4.725, 11.423], [0.662, 1.818, 6.742], [0.393, 9.435, 6.135], [3.767, 2.085, 8.203], [6.037, 2.273, 5.671], [2.039, 2.406, 6.166], [8.977, 3.139, 7.94], [6.831, 1.205, 8.269], [10.09, 9.858, 10.742], [0.237, 0.528, 5.836], [6.647, 10.227, 7.648], [4.456, 2.57, 5.53], [3.451, 2.866, 6.786], [7.652, 6.05, 11.044], [1.895, 8.942, 5.693], [1.84, 2.431, 14.659], [9.952, 2.892, 6.657], [6.951, 3.549, 5.159], [3.434, 4.455, 7.068], [9.718, 8.455, 5.542], [8.378, 7.651, 6.077], [2.162, 0.838, 14.363], [1.058, 2.698, 10.965], [3.227, 8.516, 6.548], [9.588, 9.558, 12.2], [5.897, 2.555, 12.468], [2.423, 3.03, 13.246], [3.613, 6.975, 6.221], [3.108, 6.475, 13.554], [0.549, 2.521, 17.479], [6.135, 9.835, 6.151], [8.887, 6.181, 9.97], [0.512, 7.299, 8.986], [7.409, 4.502, 11.421], [0.296, 9.447, 7.748], [5.799, 5.492, 6.525], [1.801, 10.157, 15.438], [1.14, 9.483, 10.245], [1.583, 10.331, 22.311], [5.418, 8.586, 21.832], [9.413, 6.849, 19.742], [0.214, 10.335, 23.784], [2.615, 3.177, 15.902], [9.42, 1.581, 23.411], [1.582, 6.831, 22.31], [9.42, 8.58, 23.414], [3.76, 4.72, 18.441], [2.766, 0.017, 16.662], [3.963, 8.537, 18.147], [6.623, 10.368, 20.112], [5.463, 6.834, 23.79], [7.922, 6.748, 18.404], [8.274, 10.331, 23.84], [5.298, 5.171, 19.697], [2.695, 1.581, 22.027], [7.594, 3.206, 18.155], [1.45, 3.579, 20.055], [6.256, 3.302, 20.064], [0.215, 6.834, 23.784], [8.274, 3.332, 23.838], [4.167, 8.58, 23.415], [6.831, 6.832, 22.316], [4.11, 6.814, 19.86], [0.167, 5.087, 21.827], [2.754, 6.785, 18.285], [7.943, 1.582, 22.028], [0.252, 10.347, 15.852], [1.357, 10.164, 20.121], [9.675, 1.534, 16.403], [1.582, 3.332, 22.31], [5.32, 8.494, 19.684], [8.274, 6.83, 23.841], [5.463, 10.333, 23.789], [7.943, 5.082, 22.027], [8.344, 3.19, 16.308], [5.162, 1.433, 19.756], [7.945, 8.581, 22.028], [5.463, 3.333, 23.79], [4.167, 5.081, 23.416], [3.073, 6.641, 16.23], [9.027, 4.512, 18.735], [4.168, 1.58, 23.417], [7.685, 10.399, 18.229], [6.607, 6.788, 20.188], [0.168, 8.586, 21.828], [5.417, 5.086, 21.833], [1.443, 6.765, 20.144], [0.214, 3.333, 23.782], [3.022, 3.332, 23.838], [9.208, 9.291, 18.718], [3.374, 1.737, 18.784], [2.699, 10.102, 18.596], [8.088, 0.143, 16.301], [6.832, 10.33, 22.317], [6.204, 1.558, 18.063], [6.559, 5.164, 18.104], [8.803, 1.603, 18.392], [3.022, 10.331, 23.839], [0.15, 5.13, 19.744], [0.167, 1.586, 21.825], [2.696, 8.582, 22.024], [4.154, 10.179, 20.015], [9.419, 5.081, 23.412], [6.831, 3.332, 22.316], [5.416, 1.587, 21.832], [2.234, 3.272, 18.144], [1.205, 5.276, 17.957], [3.022, 6.831, 23.837], [0.178, 8.524, 19.712], [2.695, 5.082, 22.026], [10.175, 4.874, 16.152], [8.792, 6.61, 16.684], [0.054, 7.011, 12.351], [3.645, 9.996, 12.161], [8.967, 8.603, 15.002], [0.229, 2.637, 14.857], [5.393, 9.43, 15.504], [6.034, 9.894, 13.175], [6.719, 8.447, 18.158], [3.811, 7.001, 11.085], [7.632, 1.495, 13.555], [1.451, 8.404, 18.143], [7.002, 9.124, 11.45], [4.79, 4.381, 15.433]]}, "structure_after_r2SCAN": {"cell_angstrom": [10.5, 10.5, 29.0], "elements": "O O Si Si O O O O O Si O O O Si Si Si O O Si O Si O O Si O Si O Si O O O O O O O Si Si O Si O Si Si Si O O O Si Si O Si O O O O Si O O Si O O O O O O Si O O O O O Si O Hf O O O O Hf Hf Hf O O O O O Hf O Hf O Hf O O O O Hf Hf O O Hf O O O Hf Hf Hf O O O O Hf O O Hf O O Hf Hf O O O O O O O O Hf O Hf O O O O Hf O O O Hf Hf O Hf O O Hf O La O Tl Tl Tl O Tl O O O Tl O La Tl", "tags": "01011100010100111110101100111011011000000010000101000001101110110101001122121222111121212111222212121112122211222112112212211112111212212221121211111111111111", "positions_angstrom": [[4.548, 9.423, 6.201], [9.833, 3.404, 9.29], [1.286, 8.733, 8.81], [0.181, 2.08, 9.74], [3.528, 1.769, 10.834], [5.252, 3.563, 10.107], [8.358, 1.677, 8.371], [8.595, 7.397, 7.664], [8.01, 4.345, 7.476], [4.945, 7.018, 9.967], [7.079, 8.586, 5.711], [9.811, 0.842, 10.326], [4.397, 6.359, 8.588], [4.321, 5.8, 7.091], [3.871, 5.353, 12.259], [2.494, 2.691, 11.719], [9.068, 8.8, 9.815], [5.325, 4.683, 12.475], [6.112, 3.561, 11.554], [0.946, 1.65, 8.353], [9.39, 7.371, 9.055], [2.76, 8.645, 8.122], [5.864, 1.156, 9.566], [2.411, 6.259, 14.96], [8.089, 6.135, 5.485], [7.242, 4.876, 6.132], [6.427, 6.385, 10.239], [4.571, 2.163, 9.642], [8.054, 6.707, 12.244], [6.336, 0.711, 5.229], [5.17, 8.583, 10.141], [0.97, 5.568, 14.759], [6.229, 2.314, 7.268], [2.301, 7.9, 14.843], [2.832, 4.264, 11.665], [0.662, 1.818, 6.742], [0.393, 9.435, 6.135], [3.767, 2.085, 8.203], [6.037, 2.273, 5.671], [2.039, 2.406, 6.166], [8.977, 3.139, 7.94], [6.831, 1.205, 8.269], [10.058, 9.804, 10.751], [0.237, 0.528, 5.836], [6.647, 10.227, 7.648], [4.456, 2.57, 5.53], [3.451, 2.866, 6.786], [7.756, 5.796, 10.964], [1.895, 8.942, 5.693], [1.962, 1.627, 14.694], [9.952, 2.892, 6.657], [6.951, 3.549, 5.159], [3.434, 4.455, 7.068], [9.718, 8.455, 5.542], [8.378, 7.651, 6.077], [2.342, 0.043, 14.466], [1.086, 2.527, 10.975], [3.227, 8.516, 6.548], [9.564, 9.481, 12.211], [6.182, 2.17, 12.267], [2.458, 2.263, 13.264], [3.613, 6.975, 6.221], [3.401, 5.895, 13.695], [0.747, 1.481, 17.511], [6.135, 9.835, 6.151], [8.962, 6.075, 9.896], [0.512, 7.299, 8.986], [7.579, 4.216, 11.217], [0.296, 9.447, 7.748], [5.799, 5.492, 6.525], [1.95, 9.342, 15.516], [1.118, 9.462, 10.254], [1.765, 9.281, 22.346], [5.6, 7.535, 21.867], [9.597, 5.84, 19.748], [0.396, 9.285, 23.819], [2.721, 2.375, 15.933], [9.602, 0.531, 23.446], [1.764, 5.781, 22.345], [9.602, 7.529, 23.449], [3.929, 3.736, 18.444], [2.879, -0.841, 16.774], [4.121, 7.534, 18.207], [6.809, 9.337, 20.136], [5.645, 5.784, 23.825], [8.082, 5.711, 18.443], [8.456, 9.281, 23.874], [5.461, 4.149, 19.736], [2.876, 0.531, 22.062], [7.746, 2.211, 18.202], [1.632, 2.562, 20.081], [6.437, 2.278, 20.098], [0.397, 5.784, 23.82], [8.456, 2.282, 23.873], [4.349, 7.53, 23.45], [7.013, 5.781, 22.351], [4.292, 5.796, 19.912], [0.349, 4.037, 21.862], [2.904, 5.79, 18.373], [8.124, 0.531, 22.063], [0.387, 9.468, 15.853], [1.534, 9.136, 20.178], [9.812, 0.609, 16.445], [1.764, 2.281, 22.345], [5.499, 7.481, 19.716], [8.456, 5.78, 23.876], [5.645, 9.283, 23.824], [8.125, 4.032, 22.062], [8.509, 2.268, 16.364], [5.352, 0.407, 19.797], [8.127, 7.53, 22.063], [5.645, 2.283, 23.825], [4.348, 4.031, 23.451], [3.151, 5.733, 16.302], [9.168, 3.508, 18.81], [4.349, 0.53, 23.452], [7.862, 9.383, 18.261], [6.786, 5.739, 20.218], [0.35, 7.536, 21.862], [5.598, 4.036, 21.868], [1.62, 5.737, 20.178], [0.396, 2.282, 23.818], [3.204, 2.282, 23.873], [9.409, 8.32, 18.744], [3.568, 0.753, 18.866], [2.871, 9.103, 18.675], [8.243, -0.828, 16.325], [7.014, 9.28, 22.352], [6.378, 0.541, 18.09], [6.703, 4.148, 18.124], [8.966, 0.614, 18.417], [3.204, 9.281, 23.874], [0.312, 4.102, 19.786], [0.349, 0.536, 21.86], [2.878, 7.532, 22.059], [4.338, 9.162, 20.071], [9.601, 4.031, 23.447], [7.013, 2.282, 22.351], [5.598, 0.536, 21.867], [2.411, 2.261, 18.187], [1.358, 4.265, 18.004], [3.203, 5.781, 23.872], [0.342, 7.512, 19.75], [2.877, 4.032, 22.061], [10.398, 3.969, 16.144], [8.954, 5.633, 16.715], [0.207, 6.852, 12.392], [3.671, 9.625, 12.154], [9.124, 7.655, 15.122], [0.347, 1.775, 14.893], [5.554, 8.992, 15.582], [6.02, 9.542, 13.298], [6.909, 7.425, 18.199], [3.934, 6.554, 11.18], [7.722, 1.15, 13.666], [1.61, 7.408, 18.19], [7.087, 8.818, 11.628], [4.852, 3.811, 15.651]]}, "run_times": ["melt and quench of 2 cells with the learned potential PET-MAD, 64 runs (158 atoms): 2,806 to 4,915 s each on 4 vCPUs (AMD EPYC, Intel Xeon).", "r²SCAN relaxation, 125 runs (158 atoms): 82 to 870 s each on 16 vCPUs (AMD EPYC, Intel Xeon).", "HSE06 single point, 4 runs (158 atoms): 416 to 994 s each on 16 vCPUs (AMD EPYC, Intel Xeon)."]}